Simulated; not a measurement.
{"formula": "LiI", "space_group": "Fm-3m", "property": "the optical frequencies, with the atoms that move in each", "method": {"name": "lattice dynamics at Γ, starting from the crystal as relaxed in B3LYP", "program": "our DFT code", "run_in": "B3LYP", "as_run": ["Our DFT code calculated the vibrations at Γ by perturbation theory in B3LYP, for the relaxed crystal."], "in_general": "The harmonic frequencies at the zone centre of the primitive cell are calculated in the ground state's own method and magnetic order, for a metal or an insulator. They leave out the longitudinal shift, anharmonicity and the rest of the zone, so they can't show that a crystal is stable. Against 15 or more crystals' measurements, r²SCAN's and HSE06's highest frequency was typically 2 or 3% off, more if soft. Our DFT code gives the force constants, or VASP the forces on displaced atoms, from which our own scripts take them. The scripts impose the crystal's symmetry and the acoustic sum rule, and find the modes."}, "notes": ["Our DFT code calculated the vibrations at Γ by perturbation theory in B3LYP, for the relaxed crystal."], "structure": {"cell": {"a": 6.124}, "sites": [["Li", "4a", 0, 0, 0], ["I", "4b", 0.5, 0.5, 0.5]], "relaxed_in": "B3LYP", "starting_structure": "a measured one from the Crystallography Open Database"}, "values": {"lowest_optical_vibration_at_Γ_in_cm⁻¹": 28, "highest_vibration_at_Γ_without_the_longitudinal_shift_in_cm⁻¹": 28}, "notes_on_the_results": {"notes": ["Optical vibrations at Γ in cm⁻¹: 28 (×3). Its kinetic energy is 95% Li. In a polar crystal these are the transverse frequencies.", "Each element's frequency in cm⁻¹, if one of its atoms moved in every primitive cell, all in step, with the other atoms held, as a root mean square over sites and directions: Li 27 and I 6. The root mean square of all the frequencies at Γ, with the three acoustic ones as zero, is 20 cm⁻¹."]}, "run_times": {"this_calculation": ["Our DFT code, B3LYP DFPT Γ-point phonons with their ground state (2 atoms, 6×6×6 k-mesh): 18 s on 16 vCPUs (Intel Xeon)."]}}